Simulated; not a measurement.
{"fragment": "SiH3CH3", "formula": "SiCH6", "covered_by": "Si*, 21 in the cell, or 16.9 a nm²", "face": "tetragonal MoSi₂(112)", "about": "Part of a network of reactions for the thermal atomic layer deposition of MoSi2 on itself. The slab was cut from the crystal at rev-vdW-DF2's lattice (a = 3.215, c = 7.867 Å), and is 8.3 Å thick, with its lowest 57% of atoms held and Si outermost. In rev-vdW-DF2 it had the lowest surface energy of 19 endings of 9 low-index faces that aren't polar, each in its smallest cell, at chemical potentials midway between those of the film's equilibria with its two neighbouring solids. In rev-vdW-DF2's tests of this slab with Cl, CO and an adatom, a finer k-mesh than the energies' moved an energy of adsorption by up to 0.02 eV (1.8%), a wider cell (where the site was the same) by 0.03 eV (2.3%), and more held layers by 0.09 eV (7.4%), where the percentages are of those energies' mean size. Its outer atoms shift off their symmetric places, in patterns that lie within 0.02 eV a cell of one another. The film is taken to be this form of the crystal, though it may grow in another, or be amorphous.", "method": "Plane-wave PAW DFT in our DFT code. rev-vdW-DF2 made the structures and vibrations, from starts that learned potentials proposed, and r²SCAN+rVV10, optB88-vdW and RPBE are single points on those structures. optB88-vdW is close kin to rev-vdW-DF2, so their agreement shows little. RPBE has no dispersion, so it binds large fragments too weakly, to the slab and to each other. A star marks what is adsorbed. Energies are electronic, with no zero-point energy unless they say so. PET-MAD ran with D3 dispersion. The slab is Mo24Si60, with its lowest 48 atoms held, in a cell of 1.24 nm² by 27.5 Å, with a dipole correction. Its k-mesh is 2×2 shifted for structures and 3×3 for energies, which are extrapolated from a Gaussian smearing of 0.2 eV. Each energy had a search for lower electronic states. rev-vdW-DF2's also tested for a magnet, and the other methods have spin only where it found one. In a bond or a structure the slab's atoms are marked (s) and the layer's (l), and z is from the slab's highest atom under the layer alone. Atoms count as bonded within 1.22 times the sum of their covalent radii plus 0.1 Å, and hollows of different stacking aren't told apart. Wavenumbers are with the slab held still, so by the reduced mass the stretch of a bond to one of its atoms is too low, by up to about half where that atom is much the lighter. The layer is held still too, so the stretch of a heavy atom's bond to one of its light atoms can be several times too low. The layer serves as the surface. Its atoms stay near their places in the lowest arrangement found in which all touch the slab, and none of the slab's moves by over about 1.8 Å. Each energy is taken against that layer alone. Whatever the equation names is added to the whole layer. Whether such a layer would form, or last at a process's temperature, isn't tested here.", "the_layer_alone_in_rev-vdW-DF2": {"copies_by_their_bonds": {"Si to 1 Si": 10, "Si to 1 Mo and 2 Si": 5, "Si to 1 Mo and 3 Si": 2, "no bond to the slab": 2, "Si to 1 Mo and 1 Si": 1, "Si to 1 Mo and 4 Si": 1}, "contacts_of_bonding_length_between_copies": {"Si–Si": 33}, "it_rebuilds_the_face": "It moves atoms of the slab by up to about 1.6 Å."}, "known_errors": ["Against 9 binding energies of H, O and small molecules on Ru, Rh and Ir, derived from measurements, the mean absolute error was 0.33 eV (29% of the mean size) in rev-vdW-DF2, 0.49 (43%) in r²SCAN+rVV10, 0.33 (29%) in optB88-vdW and 0.29 (25%) in RPBE. In rev-vdW-DF2, all of them were too strong. RPBE's error is mostly that of NH₃ and two alkanes, which it binds too weakly or not at all. In rev-vdW-DF2, 7 differences between them of over 0.2 eV (0.61 on average) were 25% off, and 100% had the right sign. So rev-vdW-DF2 missed our pass mark (0.2 eV and 25%, with differences under 50% off and 85% right in sign). Trends between faces are barely tested. No measured case had a halogen, a precursor or a large ligand, or was on Mo or a compound.", "That check is of clean faces. Among spectators only two values were checked, water's binding among O on Ru and CO's barrier to burning among O on Rh (with 0.44 of a layer, against the measured 0.5), and the mean absolute error was 0.18 eV (20% of the mean size) in rev-vdW-DF2, 0.33 (37%) in r²SCAN+rVV10, 0.18 (21%) in optB88-vdW and 0.27 (30%) in RPBE. These are too few for a pass.", "A lower arrangement may exist. A fragment that is no step's reactant has seldom had such a start.", "Of 161 random states and tops on covered faces, a search twice as long from another seed found one lower by over 0.1 eV for 29 (18%), by 1.12 eV at most, and only a higher one for 25. It found one for 1 of the 2 that had none.", "In 14 random cases with no spin in the narrower cells, VASP's r²SCAN+rVV10 gave the saddles' heights over their two ends within 0.008 eV of this program's on average (1.0% of their mean size), and 0.04 eV at worst."], "search": "The learned potential PET-MAD relaxed 40 starts, and then 16 changes to the lowest. The starts brought the free molecule down onto the layer, so a lower form may lie behind a barrier. Another learned potential relaxed the lowest again, with more starts. DFT relaxed 5 of the proposed structures.", "reaction": "SiH3CH3(g) → SiH3CH3*", "its_energy_eV": {"covered": {"rev-vdW-DF2": -0.37, "r²SCAN+rVV10": -0.37, "optB88-vdW": -0.44, "RPBE": 0.2, "range": "0.64 eV, 186% of their mean size (0.07 eV without RPBE)", "signs": "differ, but only by RPBE's"}, "clean": {"rev-vdW-DF2": -0.32, "r²SCAN+rVV10": -0.32, "optB88-vdW": -0.38, "RPBE": 0.14}}, "rise_from_the_clean_face_eV": {"rev-vdW-DF2": -0.06, "r²SCAN+rVV10": -0.06, "optB88-vdW": -0.06, "RPBE": 0.06, "range": "0.12 eV, of values near zero (0.00 eV without RPBE)", "signs": "differ, but only by RPBE's"}, "in_rev-vdW-DF2": {"bonded": "no bond to the slab", "bonded_on_the_clean_face": "no bond to the slab", "bonds_to_the_slab_Å": "none, and the nearest contact is 3.12 Å", "own_bonds_Å": {"C1–H2": 1.1, "C1–H3": 1.1, "C1–H4": 1.1, "C1–Si5": 1.88, "Si5–H6": 1.5, "Si5–H7": 1.49, "Si5–H8": 1.5}, "bader_charge_e": -0.04, "bader_charges_e": {"C1": -0.72, "H2": 0.01, "H3": 0.01, "H4": 0.01, "Si5": 2.65, "H6": -0.68, "H7": -0.66, "H8": -0.67}, "work_function_eV": {"the_layer_alone": 4.62, "with_it": 4.56}, "wavenumbers_cm-1": "6 56 60 72 88 122 226 498 501 680 845 848 895 910 918 1236 1402 1406 2093 2145 2153 2941 3013 3023", "structure_Å": "C1 0.00 0.00 5.07; H2 0.74 0.12 4.27; H3 0.54 -0.04 6.03; H4 -0.51 -0.96 4.92; Si5 -1.23 1.42 5.08; H6 -1.92 1.54 3.75; H7 -2.28 1.22 6.12; H8 -0.53 2.72 5.34"}, "doubts": ["Some of these results are doubtful; see the notes after them."], "notes_on_the_results": {"doubts": ["SiH3CH3* moves distant atoms of the slab or the layer by up to 0.57 Å, so its energy may include a change of the face itself."]}, "run_times": ["a search for a fragment's layers with the learned potential PET-MAD (113 atoms): 2,237 s on 16 vCPUs (AMD EPYC).", "anneals by molecular dynamics, and relaxations with a learned potential, and not DFT (105 atoms): 147 s on one shared H100.", "relaxations with a learned potential, and not DFT, 2 runs (105 to 113 atoms): 1 to 25 s each on one shared H100.", "rev-vdW-DF2 relaxation of a slab in our DFT code, 10 runs (105 to 113 atoms): 70 to 401 s each on 16 vCPUs (AMD EPYC).", "rev-vdW-DF2 single point on a slab in our DFT code, with a search for lower electronic states, 6 runs (105 to 113 atoms): 18 to 318 s each on 16 vCPUs (AMD EPYC).", "a search for a fragment's poses with the learned potential PET-MAD (113 atoms): 353 s on 16 vCPUs (AMD EPYC).", "r²SCAN+rVV10 single point on a slab in our DFT code, with a search for lower electronic states, 3 runs (105 to 113 atoms): 176 to 304 s each on 16 vCPUs (AMD EPYC, Intel Xeon).", "optB88-vdW single point on a slab in our DFT code, with a search for lower electronic states, 3 runs (105 to 113 atoms): 37 to 94 s each on 16 vCPUs (AMD EPYC, Intel Xeon).", "RPBE single point on a slab in our DFT code, with a search for lower electronic states, 3 runs (105 to 113 atoms): 45 to 120 s each on 16 vCPUs (Intel Xeon).", "rev-vdW-DF2 force constants of an adsorbate by finite differences in our DFT code, 2 runs (113 atoms): 393 to 1,360 s each on 16 vCPUs (AMD EPYC, Intel Xeon)."]}